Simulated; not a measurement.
{"formula": "CaAu3Ga2", "space_group": "C2/m", "property": "relaxed structure and formation energy", "method": {"name": "r²SCAN", "program": "our DFT code", "known_error": "On alloys and other crystals with few anions or none in our tests, it missed measured formation enthalpies by 0.05 eV per atom and volumes by 1.5% on average. Its competing phases and elements may have used any of our builds. Put on one zero, their energies agreed within 0.13 meV per atom in nine of ten, but about one magnetic run in fifty ended in another state."}, "notes": ["The values with spin–orbit coupling rest on a further run, with no atom moved. All the others leave it out. In our tests on six compounds, our DFT code and VASP differed by 0.01 eV per atom on average in the coupling's effect on the formation energy.", "The hull is built from a list of measured and predicted phases of these elements, in the same method. Most of those were relaxed by a learned potential and then loosely by DFT, which in a few left the potential's cell as it was.", "In our tests the cohesive energies of 22 transition metals missed by 0.4 eV per atom on average, and a compound carries its elements' errors in proportion.", "The states at the Fermi level are averaged over about 0.1 eV.", "A label such as Ca1 counts that element's sites, in the structure's order.", "The formation energy is relative to fcc Ca, fcc Au and α-Ga.", "Our list of phases has no other structure of this formula, so none was compared."], "values": {"formation_energy_eV_per_atom": -0.525, "energy_above_hull_meV_per_atom": 22, "cohesive_energy_eV_per_atom": 3.53, "band_gap_eV": 0.0, "states_at_fermi_level_per_eV_per_atom": 0.31, "unenhanced_sommerfeld_coefficient_mJ_per_K2_per_mol_of_atoms": 0.73, "density_g_per_cm3": 10.78, "volume_Å3_per_atom": 19.78, "magnetic_order": "none", "formation_energy_with_spin_orbit_eV_per_atom": -0.539, "band_gap_with_spin_orbit_eV": 0.0, "states_at_fermi_level_with_spin_orbit_per_eV_per_atom": 0.31, "dimensions_of_bonding": 3, "is_polar": false, "nearest_neighbours_Å": {"Au–Ga": 2.5, "Ca–Au": 3.14, "Ca–Ga": 3.18}, "neighbours": {"Ca1": "10 Au (2 at 3.14, 4 at 3.15 and 4 at 3.75 Å) and 6 Ga (2 at 3.32 and 4 at 3.35 Å)", "Ca2": "6 Ga (2 at 3.18, 2 at 3.25 and 2 at 3.33 Å) and 10 Au at 3.28 to 3.81 Å", "Au1": "4 Ga (2 at 2.54 and 2 at 2.69 Å), 4 Au at 3.07 Å and 4 Ca at 3.51 Å", "Au2": "4 Ga (2 at 2.53 and 2 at 2.75 Å), 5 Au (1 at 2.91, 2 at 3.00 and 2 at 3.07 Å) and 2 Ca at 3.14 and 3.34 Å", "Au3": "4 Ga (1 at 2.50, 1 at 2.59 and 2 at 2.74 Å), 5 Au (1 at 2.91, 2 at 3.09 and 2 at 3.13 Å) and 3 Ca (2 at 3.28 and 1 at 3.70 Å)", "Au4": "4 Ga (1 at 2.51, 1 at 2.54 and 2 at 2.74 Å), 1 Au at 2.79 Å and 4 Ca (2 at 3.34 and 2 at 3.75 Å) [2 more Au at 3.34 Å]", "Au5": "4 Ga (1 at 2.66, 2 at 2.71 and 1 at 2.80 Å), 5 Au (1 at 2.79, 2 at 3.00 and 2 at 3.13 Å) and 3 Ca (2 at 3.15 and 1 at 3.71 Å)", "Ga1": "6 Au at 2.54 to 2.74 Å and 3 Ca (1 at 3.32 and 2 at 3.33 Å)", "Ga2": "7 Au at 2.50 to 2.75 Å, 1 Ga at 3.15 Å and 2 Ca at 3.25 Å", "Ga3": "5 Au at 2.51 to 2.80 Å, 1 Ga at 3.15 Å and 4 Ca (2 at 3.18 and 2 at 3.35 Å)"}, "lowest_mixture_of_other_formulas": [{"formula": "CaAu3Ga", "space_group": "Pa-3", "share_of_atoms": 0.556, "formation_energy_eV_per_atom": -0.614, "structure_is_from": "the Materials Project"}, {"formula": "CaAu2Ga2", "space_group": "P4/nmm", "share_of_atoms": 0.278, "formation_energy_eV_per_atom": -0.605, "structure_is_by_analogy": true}, {"formula": "AuGa2", "space_group": "Fm-3m", "share_of_atoms": 0.167, "formation_energy_eV_per_atom": -0.225, "structure_is_from": "the Materials Project"}], "energy_above_that_mixture_meV_per_atom": 22}, "structure": {"cell": {"a": 17.074, "b": 4.221, "c": 10.336, "beta": 107.08}, "sites": [["Ca", "2a", 0, 0, 0], ["Ca", "4i", 0.1541, 0, 0.6958], ["Au", "2d", 0, 0.5, 0.5], ["Au", "4i", 0.044, 0, 0.3174], ["Au", "4i", 0.2218, 0, 0.3869], ["Au", "4i", 0.3292, 0, 0.0475], ["Au", "4i", 0.3813, 0, 0.8155], ["Ga", "4i", 0.2028, 0, 0.1287], ["Ga", "4i", 0.3628, 0, 0.5505], ["Ga", "4i", 0.4645, 0, 0.2286]], "relaxed_in": "r²SCAN", "before_relaxation": {"source": "a calculated one from the Alexandria database", "space_group": "C2/m", "cell": {"a": 17.397, "b": 4.237, "c": 10.415, "beta": 106.59}, "sites": [["Ca", "2a", 0, 0, 0], ["Ca", "4i", 0.155, 0, 0.6976], ["Au", "2d", 0, 0.5, 0.5], ["Au", "4i", 0.0445, 0, 0.3194], ["Au", "4i", 0.2216, 0, 0.3868], ["Au", "4i", 0.3288, 0, 0.05], ["Au", "4i", 0.3837, 0, 0.818], ["Ga", "4i", 0.2013, 0, 0.1276], ["Ga", "4i", 0.3625, 0, 0.5488], ["Ga", "4i", 0.4634, 0, 0.2276]]}}, "notes_on_the_results": {"notes": ["DFT reaches this structure both by itself and after a learned potential has taken the relaxation's first steps. No distortion of lower symmetry was looked for, except any that an order of spins or orbitals brings, so the crystal may be unstable against one.", "No lower state came from starting with parallel spins."]}, "run_times": {"relaxation_and_ground_state": ["The learned potential PET-MAD, first guess at the structure, which DFT may not use (18 atoms): 12 s on 4 vCPUs (AMD EPYC).", "Our DFT code, r²SCAN single point, 2 runs (18 atoms, 36 k-points, spin-polarised): 51 to 52 s each on 4 vCPUs (Intel Xeon).", "Our DFT code, r²SCAN single point, 4 runs (18 atoms): from 6 s (120 k-points, light settings) to 49 s (288 k-points) on 16 vCPUs, summing to 1.8 min.", "Our DFT code, r²SCAN relaxation, 3 runs (18 atoms): from 9 s (60 k-points, 4 steps) to 36 s (288 k-points, 4 steps) on 16 vCPUs (AMD EPYC), summing to 75 s.", "Our DFT code, r²SCAN single point with band energies (18 atoms, 144 k-points, bands at 229 k-points): 44 s on 16 vCPUs (AMD EPYC).", "Our DFT code, r²SCAN single point with density of states (18 atoms, 60 k-points, 480-point k-mesh for the density of states): 22 s on 16 vCPUs (AMD EPYC).", "Our DFT code, r²SCAN+SOC single point with density of states (18 atoms, 60 k-points, 480-point k-mesh for the density of states): 84 s on 16 vCPUs (AMD EPYC).", "Together these used 97 vCPU-minutes."]}}